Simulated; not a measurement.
{"formula": "AgCuZnSiTe4", "space_group": "I-4", "property": "relaxed structure and formation energy", "method": {"name": "r²SCAN+rVV10", "program": "dft", "known_error": "On compounds with a large volume per atom in our tests, it missed measured formation enthalpies by 0.06 eV per atom and volumes by 1.7% on average. Its competing phases and elements may have used any of our builds. Put on one zero, their energies agreed within 0.13 meV per atom in nine of ten, but about one magnetic run in fifty ended in another state."}, "notes": ["A learned potential took the relaxation's first steps, and DFT finished it. No distortion of lower symmetry was looked for, except any that an order of spins or orbitals brings, so the crystal may be unstable against one.", "The values with spin–orbit coupling rest on a further run, with no atom moved. All the others leave it out.", "The hull is built from a list of measured and predicted phases of these elements, in the same method. Most of those were relaxed by a learned potential and then loosely by DFT, which in a few left the potential's cell as it was.", "In our tests the cohesive energies of 22 transition metals missed by 0.4 eV per atom on average, and a compound carries its elements' errors in proportion.", "Our list of phases has no other structure of this formula, so none was compared.", "Its two gaps alone don't show whether spin–orbit coupling has inverted the bands.", "r²SCAN+rVV10 puts Cu's and Ag's filled d levels too high, so such a compound's gap is typically 0.6 to 1.1 eV too narrow, and can close.", "With spin–orbit coupling a gap in r²SCAN+rVV10 is usually too narrow, unless the bands are inverted, so it needn't be nearer the real one than the gap without."], "caution": "Some of these results are doubtful; see the notes after them.", "values": {"formation_energy_eV_per_atom": -0.18, "energy_above_hull_meV_per_atom": 28, "cohesive_energy_eV_per_atom": 3.16, "band_gap_eV": 0.46, "gap_is_direct": true, "least_direct_gap_eV": 0.46, "density_g_per_cm3": 5.8, "volume_Å3_per_atom": 27.74, "magnetic_order": "none", "formation_energy_with_spin_orbit_eV_per_atom": -0.172, "band_gap_with_spin_orbit_eV": 0.29, "least_direct_gap_with_spin_orbit_eV": 0.29, "dimensions_of_bonding": 3, "is_polar": false, "nearest_neighbours_Å": {"Cu–Te": 2.55, "Si–Te": 2.55, "Zn–Te": 2.68, "Ag–Te": 2.72}, "neighbours": {"Ag": "4 Te at 2.72 Å [AgTe₄ tetrahedron]", "Cu": "4 Te at 2.55 Å [CuTe₄ tetrahedron, angles 105 to 112°]", "Zn": "4 Te at 2.68 Å [ZnTe₄ tetrahedron]", "Si": "4 Te at 2.55 Å [SiTe₄ tetrahedron]", "Te": "1 Cu at 2.55 Å, 1 Si at 2.55 Å, 1 Zn at 2.68 Å and 1 Ag at 2.72 Å"}, "lowest_mixture_of_other_formulas": [{"formula": "Cu3SiTe4", "space_group": "I-42m", "share_of_atoms": 0.333, "formation_energy_eV_per_atom": -0.115, "structure_is_from": "Alexandria"}, {"formula": "ZnTe", "space_group": "F-43m", "share_of_atoms": 0.25, "formation_energy_eV_per_atom": -0.534, "structure_is_from": "the Materials Project"}, {"formula": "Ag8SiTe6", "space_group": "Pmn2_1", "share_of_atoms": 0.234, "formation_energy_eV_per_atom": -0.085, "structure_is_from": "Alexandria"}, {"formula": "Si2Te3", "space_group": "P1", "share_of_atoms": 0.104, "formation_energy_eV_per_atom": -0.097, "structure_is_from": "our own calculations"}, {"formula": "SiTe2", "space_group": "P2_1/c", "share_of_atoms": 0.078, "formation_energy_eV_per_atom": -0.082, "structure_is_by_analogy": true}], "energy_above_that_mixture_meV_per_atom": 28}, "structure": {"cell": {"a": 6.038, "c": 12.176}, "sites": [["Ag", "2a", 0, 0, 0], ["Cu", "2b", 0, 0, 0.5], ["Zn", "2c", 0, 0.5, 0.25], ["Si", "2d", 0, 0.5, 0.75], ["Te", "8g", 0.228, 0.2461, 0.6266]], "relaxed_in": "r²SCAN+rVV10", "before_relaxation": {"source": "a calculated one from the Open Quantum Materials Database", "space_group": "I-4", "cell": {"a": 6.142, "c": 12.281}, "sites": [["Ag", "2a", 0, 0, 0], ["Cu", "2b", 0, 0, 0.5], ["Zn", "2c", 0, 0.5, 0.25], ["Si", "2d", 0, 0.5, 0.75], ["Te", "8g", 0.2274, 0.2471, 0.6262]]}}, "notes_on_the_results": {"notes": ["With a gap as narrow as this crystal's, r²SCAN+rVV10 can put the wrong valley lowest, as it does in Ge.", "Through its 4 Te, Ag shares corners with 4 Cu, 4 Zn and 4 Si. Through its 4 Te, Cu shares corners with 4 Ag, 4 Zn and 4 Si. Through its 4 Te, Zn shares corners with 4 Ag, 4 Cu and 4 Si. Through its 4 Te, Si shares corners with 4 Ag, 4 Cu and 4 Zn.", "The formation energy is relative to fcc Ag, fcc Cu, hcp Zn, diamond Si and trigonal Te.", "No moments survive from a start with parallel spins.", "The band gap is direct, at Γ."]}, "run_times": {"relaxation_and_ground_state": ["The learned potential PET-MAD, first guess at the structure, which DFT may not use (8 atoms): 26 s on 4 vCPUs (AMD EPYC).", "r²SCAN+rVV10 single point, 4 runs (8 atoms): from 9 s (4×4×4 k-mesh) to 46 s (4×4×4 k-mesh, spin-polarised) on 4 vCPUs, summing to 86 s.", "r²SCAN+rVV10 relaxation (8 atoms, 75 k-points, 5 steps): 11 s on 4 vCPUs (AMD EPYC 9R45).", "r²SCAN+rVV10 single point with band energies, 2 runs (8 atoms, 5×5×5 k-mesh): 14 s (bands at 3 k-points) and 26 s (bands at 97 k-points) on 4 vCPUs (Intel Xeon 6975P-C).", "r²SCAN+rVV10+SOC single point with band energies (8 atoms, 4×4×4 k-mesh, bands at 8 k-points): 23 s on 4 vCPUs (AMD EPYC 9R45).", "r²SCAN+rVV10+SOC single point with band energies (8 atoms, 4×4×4 k-mesh, with a search for the band edges over many further k-points): 4 s on one H100 GPU.", "Together these used 12 vCPU-minutes and 4 s of an H100."]}}